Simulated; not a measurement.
{"formula": "Fr3MoH8", "space_group": "I-42m", "property": "refractive index and optical absorption", "method": {"name": "r²SCAN by independent particles, moved to HSE06's gap, without excitons, local fields, phonons or spin–orbit coupling", "program": "dft", "known_error": "We have no test on magnets, and in our tests on 54 other crystals with direct gaps over 1.2 eV, it missed the refractive index measured below the gap by 3% on average."}, "notes": ["In a magnet one shift for all transitions is crude, and those within an ion's own shell, which colour many such crystals, are missing.", "Spin–orbit coupling, which is left out, may change the gap and this spectrum.", "The onsets share the error of HSE06's gap. In our one test on a magnet of a 4d or 5d metal HSE06's gap was about 2 eV wider than the measured one, and in 44 magnetic insulators of 3d metals it missed by 0.7 eV on average.", "The remaining notes are on the crystal's structure and ground state.", "Nearly all the compounds of Fr from which the hull is built are copies of like elements' compounds, so a missing competing phase is likelier than usual.", "r²SCAN can choose the wrong magnetic order, or give one to a crystal that really has none."], "caution": "The crystal's structure or ground state is in some doubt; see the notes after the results.", "values": {"refractive_index_at_long_wavelengths": 1.86, "electronic_permittivity": 3.45, "refractive_index_at_589_nm": 1.9, "refractive_index_at_589_nm_by_polarisation": {"across c": 1.91, "along c": 1.9}, "birefringence_at_long_wavelengths": 0.006, "birefringence_at_589_nm": 0.012, "abbe_number": 23, "onset_of_direct_absorption_at_1_per_μm_eV": 2.88, "onset_above_band_gap_eV": 0.13, "onset_of_direct_absorption_at_10_per_μm_eV": 4.69, "direct_absorption_at_589_nm_per_μm": 0, "efficiency_of_an_ideal_solar_cell_0.5_μm_thick_by_direct_absorption_percent": 2.3}, "structure": {"cell": {"a": 7.065, "c": 8.978}, "sites": [["Fr", "2a", 0, 0, 0], ["Fr", "4d", 0, 0.5, 0.25], ["Mo", "2b", 0, 0, 0.5], ["H", "8i", 0.0971, 0.0971, 0.3375], ["H", "8i", 0.1765, 0.1765, 0.5506]], "relaxed_in": "r²SCAN", "starting_structure": "a guess, made by putting other elements into another crystal's structure, with its cell estimated from like compounds, by learned potentials and a fit to DFT's volumes"}, "ground_state": {"method": "r²SCAN", "program": "dft", "energy_above_hull_meV_per_atom": 0, "magnetic_order": "antiferromagnetic"}, "notes_on_the_results": {"notes": ["Every transition is moved up by 0.90 eV, which makes the least direct gap 2.81 eV, as in HSE06. The band gap in HSE06 is 2.74 eV, and without phonons nothing is absorbed between the two.", "The transition across r²SCAN's least direct gap is forbidden or nearly so: its Kane energy 2|p|²/m is under 0.01 eV. The first transition at that point whose mean Kane energy is 1 eV or more lies 2.93 eV higher.", "Up to 10 eV, the mean ε₂, smoothed by 0.1 eV, has peaks of 0.22 at 3.0 eV, 0.96 at 4.8 eV, 4.7 at 7.2 eV and 3.7 at 8.2 eV.", "Sunlight (AM1.5G) offers 3.6 mA/cm² above the band gap of 2.74 eV, of which a film 500 nm thick on a mirror, with no reflection at its front, absorbs 1.0 by direct transitions. With only the radiative loss of a perfect absorber with that gap, a film's efficiency would be 2.3%.", "The remaining notes are on the crystal's structure and ground state.", "Without a U, the gap in r²SCAN of a compound with moments on an open d shell can be several times too narrow."]}, "run_times": {"this_property": ["HSE06 single point with band energies (24 atoms, 18 k-points, bands at 4 k-points, spin-polarised): 39 s on 32 vCPUs (Intel Xeon).", "r²SCAN single point with independent-particle optics, 2 runs (24 atoms, 96 k-points, spin-polarised): 87 s (1 k-point for the optics, 48 empty bands) and 10 min (98 empty bands, k·p interpolation between the k-points) on 16 vCPUs (Intel Xeon).", "Together these used 3.4 vCPU-hours."]}}